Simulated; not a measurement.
{"formula": "Cu2CdSiS4", "space_group": "Pmn2_1", "property": "core-level shift in X-ray photoemission", "of": {"line": "S 2p", "reference": "2H-TaS₂, in space group 194"}, "method": {"name": "r²SCAN without spin–orbit coupling, with a core electron taken out of one atom in a supercell of 32 atoms, and the valence electrons relaxed (ΔSCF). Our own script subtracts the reference crystal's result", "program": "VASP 6.6.1, with our DFT code and pydefect 0.10.1 for a charged supercell's images", "known_error": "In our tests on 31 lines of mostly covalent crystals with a gap and no oxygen or halogen, it missed the measured shifts by 0.3 eV on average, usually too high, and by about 0.9 in diamond, AlN and ZnS, while in ionic oxides most shifts were about 1 eV too high."}, "notes": ["The hole leaves the supercell charged. The screening part includes a correction of +0.36 eV for its periodic images, with the electrons' permittivity of 6.6 to 7.0 that our DFT code gives in r²SCAN.", "Counted from the valence band's top, as the known error's measurements of such crystals are too, a shift tells as much of that top as of the atom's charge. Counted from the Fermi level, as most spectra are, the line would lie higher by up to that top's real distance from the conduction band. The top is r²SCAN's, whose error differs between kinds of state, so a small shift between two crystals with unlike tops may be the functional's.", "The sites of S are numbered as the structure lists them, and a value without a site is the mean over its atoms.", "A positive shift is a higher binding energy than the reference's. The initial-state part is from the level's depth in the ground state, and the screening part is positive where the hole is screened less well than in the reference. Satellites, vibrations and surfaces are left out.", "The level's depth is from the crystal's own cell, and the screening part from two runs of the supercell with the same settings, with the hole and without. There the hole's atom is a species of its own, and the others may have softer PAW files.", "The reference was calculated at its measured structure.", "The remaining notes are on the crystal's structure and ground state.", "r²SCAN puts Cu's and Ag's filled d levels too high, so such a compound's gap is typically 0.6 to 1.1 eV too narrow, and can close."], "values": {"binding_energy_from_the_valence_band_top_eV": 162.31, "binding_energy_shift_eV": 1.5, "initial_state_part_eV": 0.82, "screening_part_eV": 0.68, "binding_energy_from_the_valence_band_top_by_site_eV": {"S1": 162.34, "S2": 162.27, "S3": 162.31}, "binding_energy_shift_by_site_eV": {"S1": 1.53, "S2": 1.46, "S3": 1.5}, "initial_state_part_by_site_eV": {"S1": 0.86, "S2": 0.77, "S3": 0.83}, "screening_part_by_site_eV": {"S1": 0.67, "S2": 0.69, "S3": 0.67}, "counted_from": "the valence band's top", "reference_counted_from": "the Fermi level"}, "structure": {"cell": {"a": 7.61, "b": 6.439, "c": 6.241}, "sites": [["Cu", "4b", 0.2485, 0.1752, 0], ["Cd", "2a", 0, 0.3469, 0.4969], ["Si", "2a", 0, 0.6809, 0.9934], ["S", "2a", 0, 0.3589, 0.9041], ["S", "2a", 0, 0.7086, 0.3359], ["S", "4b", 0.2238, 0.8405, 0.8653]], "relaxed_in": "r²SCAN", "starting_structure": "a calculated one from the Materials Project"}, "ground_state": {"method": "r²SCAN", "program": "our DFT code", "energy_above_hull_meV_per_atom": 0, "magnetic_order": "none"}, "run_times": {"this_property": ["Our DFT code, r²SCAN DFPT permittivity and Born charges with their ground state (16 atoms, 72 k-points, 640-point k-mesh for the field's response in a reduced basis): 2.9 min on 16 vCPUs (AMD EPYC).", "pydefect, image-charge correction: 1 s on 4 vCPUs (AMD EPYC).", "Its runs, timed or not, include those on its reference."]}}